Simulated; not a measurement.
{"step": "Ir(CH2CHCH2)* → Ir(CH2CHCH)* + H*", "face": "IrAl(110)", "about": "Part of a network of reactions for the thermal atomic layer deposition of IrAl on itself. The slab was cut from the crystal at rev-vdW-DF2's lattice (a = 3.006 Å), and is 6.5 Å thick, with its lowest 50% of atoms held and Al and Ir outermost. In rev-vdW-DF2 it had the lowest surface energy, by only 1 to 3%, of 8 endings of 5 low-index faces that aren't polar, each in its smallest cell, at chemical potentials midway between those of the film's equilibria with its two neighbouring solids. In rev-vdW-DF2's tests of this slab with Cl, CO and an adatom, a finer k-mesh than the energies' moved an energy of adsorption by up to 0.04 eV (2.2%), a wider cell (where the site was the same) by 0.02 eV (1.0%), and more held layers by 0.08 eV (4.1%), where the percentages are of those energies' mean size.", "method": "Plane-wave PAW DFT in our DFT code. rev-vdW-DF2 made the structures and vibrations, from starts that learned potentials proposed, and r²SCAN+rVV10, optB88-vdW and RPBE are single points on those structures. optB88-vdW is close kin to rev-vdW-DF2, so their agreement shows little, and RPBE has no dispersion, so it binds large fragments too weakly. A star marks what is adsorbed. Each fragment is alone in its cell on a clean face, where a film that grows is crowded and rough. Energies are electronic, with no zero-point energy unless they say so. The slab is Al32Ir32, with its lowest 32 atoms held, in a cell of 1.02 nm² by 25 Å, with a dipole correction. Its k-mesh is 2×2 shifted for structures and 3×3 for energies, which are extrapolated from a Gaussian smearing of 0.2 eV. Each energy had a search for lower electronic states. rev-vdW-DF2's also tested for a magnet, and the other methods have spin only where it found one. Wavenumbers are with the slab held still, so by the reduced mass the stretch of a bond to one of its atoms is too low, by up to about half where that atom is much the lighter. Reactants and products are each at their lowest found, and apart, from runs that aren't among those timed here. Atoms count as bonded within 1.22 times the sum of their covalent radii plus 0.1 Å, and hollows of different stacking aren't told apart.", "search": "The learned potential PET-MAD began 18 scans and 40 guesses with the bonds half made, and refined the lowest, which it also tried at 24 other places. Another learned potential climbed from 32 copies of the lowest tops. DFT tried 4 of the lowest paths, and a lower one may exist. Moves between sites and conformers are taken to be faster than the step. One calculator jumped between all these structures, which is the likely cause of any warning on its trajectory's energy.", "known_errors": ["Against 15 barriers of small molecules on Ru, Rh, Ir and NiAl, derived from measurements (three are those of functionals that match molecular beams, one of them RPBE), the mean absolute error was 0.41 eV (46% of the mean size) in rev-vdW-DF2, 0.50 (55%) in r²SCAN+rVV10, 0.35 (39%) in optB88-vdW and 0.16 (18%) in RPBE. On average rev-vdW-DF2 put the 7 from the gas 0.56 eV (77%) too low, the 5 splittings on the surface 0.29 eV (31%) too low and the 3 recombinations 0.28 eV (22%) too high. In rev-vdW-DF2, 29 differences between them of over 0.2 eV (0.87 on average) were 58% off, and 86% had the right sign. So rev-vdW-DF2 missed our pass mark (0.2 eV and 25%, with differences under 50% off and 85% right in sign). RPBE met it. Trends between faces are barely tested. No measured case had a halogen, a precursor or a large ligand, or was on Mo or a silicide.", "In all 26 whole reactions that were checked against tabulated enthalpies (of metal halides, carbonyls and RuO₄), all four methods put the way from the gaseous precursor to the film too far uphill, by a mean 1.6 to 1.9 eV a molecule (47% to 57% of the mean size). Their spread doesn't show this error, and how it's shared among the steps is unknown.", "A random 162 steps were searched again on PET-MAD alone, about three times as hard and from another seed. In rev-vdW-DF2 its top was over 0.1 eV lower (about 14% of a typical barrier) in 24, and that much higher in 11. Only 10 of the lower ones were converged saddles that lead to the products, and those were at most 0.5 eV lower.", "As a test of the program alone, VASP made r²SCAN+rVV10 single points on the same structures for 1099 steps of smaller fragments without spin. Its barriers differed from our DFT code's by a mean 0.004 eV (0.6% of their mean size), and by at most 0.03."], "outcome": "The top is a saddle that was converged on DFT's forces, with a negative curvature along its mode. DFT relaxations from its two sides gave the structures before and after it. Those could stop at 0.05 eV/Å, so either may be a shelf and no true minimum.", "top_above_the_reactants_eV": {"rev-vdW-DF2": 0.74, "r²SCAN+rVV10": 0.72, "optB88-vdW": 0.89, "RPBE": 0.93, "range": "0.21 eV, 26% of their mean size (0.17 eV without RPBE)"}, "reaction_energy_eV": {"rev-vdW-DF2": -0.11, "r²SCAN+rVV10": -0.18, "optB88-vdW": 0.01, "RPBE": 0.09, "range": "0.27 eV, of values near zero (0.19 eV without RPBE)", "signs": "differ, but only by RPBE's"}, "rates": {"about": "By transition-state theory, at kT/h over the highest in free energy of the top and the two sides, with no tunnelling, diffusion or count of equivalent paths. Where two fragments meet, a constant is per site, and is to be multiplied by both coverages. The adsorbate's atoms vibrate harmonically on a rigid slab, with imaginary modes and those under 50 cm⁻¹ raised to that, which understates the entropy of what is loosely bound.", "°C": [200, 300, 400], "forward": {"rev-vdW-DF2_zero_point_change_to_the_top_eV": -0.15, "rev-vdW-DF2_prefactor_over_the_top_at_300_°C_per_s": "2.0e+12", "log10_rate_constant_per_s": {"rev-vdW-DF2": [6.0, 7.1, 7.9], "r²SCAN+rVV10": [6.2, 7.3, 8.1], "optB88-vdW": [4.3, 5.8, 6.8], "RPBE": [4.0, 5.5, 6.5], "range": [2.2, 1.8, 1.6], "range_without_RPBE": [1.9, 1.5, 1.3]}}, "backward": {"rev-vdW-DF2_zero_point_change_to_the_top_eV": -0.01, "rev-vdW-DF2_prefactor_over_the_top_at_300_°C_per_s": "3.5e+12", "log10_rate_constant_per_s": {"rev-vdW-DF2": [3.6, 5.2, 6.3], "r²SCAN+rVV10": [3.1, 4.8, 6.0], "optB88-vdW": [3.3, 4.9, 6.0], "RPBE": [3.8, 5.3, 6.4], "range": [0.7, 0.5, 0.4], "range_without_RPBE": [0.5, 0.4, 0.3]}}}, "in_rev-vdW-DF2": {"apart": {"Ir(CH2CHCH2)*": "Ir to 2 Al and 1 Ir", "Ir(CH2CHCH)*": "Ir to 2 Al and 2 Ir; C to 1 Ir", "H*": "H to 1 Ir"}, "along_the_path": {"before": {"eV_against_the_top_on_the_structures_mesh": -0.72, "parting_C2–H3_Å": 1.09, "bonded": "Ir to 2 Al and 2 Ir"}, "top": {"eV_against_the_top_on_the_structures_mesh": 0.0, "parting_C2–H3_Å": 1.61, "bonded": "Ir to 2 Al and 2 Ir; C to 1 Ir; H to 1 Ir"}, "after": {"eV_against_the_top_on_the_structures_mesh": -0.15, "parting_C2–H3_Å": 2.21, "bonded": "Ir to 2 Al and 1 Ir; C to 1 Ir; H to 1 Ir"}}, "at_the_top": {"bonds_to_the_slab_Å": {"Ir1–Al(s)": [2.4, 2.47], "Ir1–Ir(s)": [2.57, 2.96], "C2–Ir(s)": [2.16], "H3–Ir(s)": [1.66]}, "own_bonds_Å": {"Ir1–C2": 2.08, "C2–H4": 1.09, "Ir1–C5": 2.13, "C2–C5": 1.45, "C5–H6": 1.09, "Ir1–C7": 2.17, "C5–C7": 1.43, "C7–H8": 1.09, "C7–H9": 1.09}, "bader_charge_e": -0.9, "bader_charges_e": {"Ir1": -0.67, "C2": -0.22, "H3": -0.06, "H4": 0.07, "C5": -0.07, "H6": 0.06, "C7": -0.11, "H8": 0.05, "H9": 0.05}, "work_function_eV": {"clean": 5.22, "with_it": 4.57}, "d_band_centre_of_the_bonded_atoms_when_clean_eV": -1.69, "largest_move_of_a_slab_atom_Å": 0.26, "wavenumbers_cm-1": "698i 77 89 121 148 216 231 391 451 488 574 595 734 879 902 914 941 1097 1141 1172 1345 1432 1866 3016 3034 3053 3104", "structure_Å": "Ir1 0.00 0.00 1.64; C2 -1.38 1.50 2.06; H3 -2.78 1.87 1.36; H4 -0.99 2.45 2.45; C5 -1.66 0.38 2.92; H6 -2.54 -0.26 2.78; C7 -0.54 0.02 3.73; H8 0.07 0.79 4.21; H9 -0.55 -0.95 4.24; Al(s) 0.80 1.65 -0.02; Al(s) -1.23 -1.18 -0.05; Ir(s) -1.94 1.49 -0.03; Ir(s) 1.53 -0.96 -0.20"}}, "run_times": ["a search for a fragment's poses with the learned potential PET-MAD (73 atoms): 924 s on 16 vCPUs (Intel Xeon).", "a search for a step's saddles with the learned potential PET-MAD (73 atoms): 1,168 s on 16 vCPUs (Intel Xeon).", "rev-vdW-DF2 search for a saddle and its ends in our DFT code, with the learned potential PET-MAD choosing the steps, 2 runs (73 atoms): 432 to 496 s each on 16 vCPUs (AMD EPYC, Intel Xeon).", "rev-vdW-DF2 relaxation of a slab in our DFT code (64 atoms): 18 s on 16 vCPUs (AMD EPYC).", "rev-vdW-DF2 single point on a slab in our DFT code, with a search for lower electronic states, 3 runs (64 to 73 atoms): 13 to 354 s each on 16 vCPUs (AMD EPYC).", "r²SCAN+rVV10 single point on a slab in our DFT code, with a search for lower electronic states, 2 runs (64 to 73 atoms): 79 to 104 s each on 16 vCPUs (AMD EPYC).", "optB88-vdW single point on a slab in our DFT code, with a search for lower electronic states, 2 runs (64 to 73 atoms): 30 to 31 s each on 16 vCPUs (AMD EPYC).", "RPBE single point on a slab in our DFT code, with a search for lower electronic states, 2 runs (64 to 73 atoms): 19 to 95 s each on 16 vCPUs (AMD EPYC, Intel Xeon).", "searches for saddles and their ends with a learned potential, and not DFT (73 atoms): 5 s on one shared H100.", "rev-vdW-DF2 force constants of an adsorbate by finite differences in our DFT code, 2 runs (73 atoms): 235 to 563 s each on 16 vCPUs (AMD EPYC)."]}